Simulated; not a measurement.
{"formula": "TlAg2AsS4", "space_group": "I222", "property": "orbital make-up of the electronic states", "method": {"name": "r²SCAN, with Löwdin's projections of the states", "program": "our DFT code", "known_error": "In our tests on 61 crystals, our DFT code and VASP agreed within 0.05 eV on a centre and 1 point on a share nine times in ten, but another choice of orbitals often changes a share by 10 to 60% of itself, and typically moves a centre by 0.1 eV, or by 0.3 for an early metal's d and 0.7 for a metal's p."}, "notes": ["Our DFT code projects the states on free atoms' orbitals, made orthogonal by Löwdin's method, and our own script averages over energy, so counts and shares are approximate.", "A shell's centre is the mean energy of the middle 80% of its filled states, over all its element's atoms, and its marks are the means around their 10% and 90% points. Its count includes its share of the bonds, so a formally empty shell has one too.", "Energies are from the valence-band top, and states are counted down to −12 eV, or −17 for Tl 6s, Tl 6p, As 4s, As 4p and S 3p. A shell may have gaps between its marks, so its centre is a mean and needn't be a level. Weight in a distant band can pull a mark far out, and the centre too.", "The shares of the highest filled and the lowest empty state are means over any states that are degenerate with them. Those within 0.3 eV can differ, since a flatter band nearby can outweigh that state.", "The rest of the states lies in shells that aren't named, such as most elements' outer s, or in no orbital, as between the atoms. Most metals' empty p shells aren't projected on, so their neighbours' counts and shares take in part of that weight.", "These states are calculated without spin–orbit coupling, which would split Tl 6p.", "The remaining notes are on the crystal's structure and ground state.", "r²SCAN puts Cu's and Ag's filled d levels too high, so such a compound's gap is typically 0.6 to 1.1 eV too narrow, and can close."], "values": {"filled_shells": {"Tl 6s": {"electrons_per_atom": 2.0, "centre_eV": -4.7, "lower_mark_eV": -6.5, "upper_mark_eV": -1.6}, "Tl 6p": {"electrons_per_atom": 0.9, "centre_eV": null, "lower_mark_eV": null, "upper_mark_eV": -2.0}, "Ag 4d": {"electrons_per_atom": 9.8, "centre_eV": -3.82, "lower_mark_eV": -5.0, "upper_mark_eV": -2.3}, "As 4s": {"electrons_per_atom": 1.4, "centre_eV": -13.94, "lower_mark_eV": -16.5, "upper_mark_eV": -9.2}, "As 4p": {"electrons_per_atom": 2.7, "centre_eV": null, "lower_mark_eV": null, "upper_mark_eV": -3.9}, "S 3p": {"electrons_per_atom": 4.6, "centre_eV": -3.51, "lower_mark_eV": -6.6, "upper_mark_eV": -1.3}}, "shares_within_0.3_eV_of_the_valence_band_top_percent": {"S 3p": 65, "Ag 4d": 29, "As 4p": 1, "the rest": 5}, "shares_within_0.3_eV_of_the_conduction_band_bottom_percent": {"S 3p": 55, "As 4s": 22, "Tl 6p": 8, "Ag 4d": 2, "As 4p": 1, "the rest": 12}, "shares_of_the_highest_filled_state_percent": {"S 3p": 68, "Ag 4d": 29, "the rest": 3}, "shares_of_the_lowest_empty_state_percent": {"S 3p": 54, "As 4s": 24, "Tl 6p": 11, "Ag 4d": 1, "the rest": 10}}, "structure": {"cell": {"a": 6.71, "b": 6.933, "c": 8.214}, "sites": [["Tl", "2a", 0, 0, 0], ["Ag", "4j", 0, 0.5, 0.1972], ["As", "2c", 0, 0, 0.5], ["S", "8k", 0.1882, 0.1866, 0.3502]], "relaxed_in": "r²SCAN", "starting_structure": "a calculated one from the Alexandria database"}, "ground_state": {"method": "r²SCAN", "program": "our DFT code", "energy_above_hull_meV_per_atom": 0, "magnetic_order": "none"}, "notes_on_the_results": {"notes": ["Part of Tl 6p lies far down, among the s bands, which pull its lower mark down to −14.2 eV, and can pull its centre too, which comes out at −5.10 eV, so neither is given as a value.", "Part of As 4p lies far down, among the s bands, which pull its lower mark down to −13.8 eV, and can pull its centre too, which comes out at −7.86 eV, so neither is given as a value."]}, "run_times": {"this_property": ["Our DFT code, r²SCAN single point with density of states (8 atoms, 6×6×6 k-mesh, 12×12×12 k-mesh for the density of states): 42 s on 16 vCPUs (Intel Xeon)."]}}